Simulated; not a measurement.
{"formula": "Mn3O4", "space_group": "I4_1/amd", "property": "the electronic and static permittivities, Born charges and optical vibrations at Γ", "method": {"name": "the dielectric response, starting from the crystal as relaxed in PBE+U (U = 3.9 eV on Mn)", "program": "our DFT code", "run_in": "PBE+U", "as_run": ["Our DFT code calculated the response to a field and the vibrations at Γ by perturbation theory in PBE+U, for the relaxed crystal, in its magnetic order and averaged over that order's domains."], "by_quantity": ["birefringence: PBE+U, of the electrons alone, at long wavelengths; in size", "refractive index: PBE+U, of the electrons alone, at long wavelengths"], "in_general": "Perturbation theory gives the electronic permittivity and, except in most magnets, the Born charges. Where it can't take the ground state's functional, another stands in. Harmonic vibrations give the ions' part. Against measurements, r²SCAN's electronic permittivity was typically 5% off (HSE06's 2%), at worst 31% high or 66% low, and the top frequency 3%. Across 120 crystals, r²SCAN's static permittivity was typically 4% off below 20, and 21% above. Our DFT code gives the electrons' response and force constants. A repeat uses VASP. Our own scripts take slopes where runs give only forces or Berry phases, impose symmetry and sum rules, find the modes, and apply Gonze and Lee's formulas.", "caveats": ["In our tests r²SCAN's ε∞ was 7% above measurement in GaAs, but 29% in Cu₂O, whose band edge has d states."]}, "notes": ["Our DFT code calculated the response to a field and the vibrations at Γ by perturbation theory in PBE+U, for the relaxed crystal, in its magnetic order and averaged over that order's domains."], "caution": "Some of these results are doubtful; see the notes after them.", "values": {"electronic_permittivity": 5.55, "static_permittivity": 11.9, "refractive_index": 2.357, "birefringence": 0.346, "lowest_optical_vibration_at_Γ_in_cm⁻¹": 120, "highest_vibration_at_Γ_without_the_longitudinal_shift_in_cm⁻¹": 608, "highest_vibration_at_Γ_with_the_longitudinal_shift_in_cm⁻¹": 653}, "structure": {"origin_choice": 2, "cell": {"a": 5.85, "c": 9.697}, "sites": [["Mn", "4a", 0, 0.75, 0.125], ["Mn", "8d", 0, 0, 0.5], ["O", "16h", 0, 0.0282, 0.2576]], "relaxed_in": "PBE+U (U = 3.9 eV on Mn)", "starting_structure": "a measured one from the Crystallography Open Database"}, "notes_on_the_results": {"notes": ["Electronic permittivity ε∞, with the ions held: 6.08 in the plane of a and b and 4.50 along c, with a mean of 5.55. Well below the gap and above the vibrations, the mean gives a refractive index of 2.357, and the birefringence is 0.346, with the lower index for a field along c. In PBE+U, whose gaps are usually too narrow, the least direct gap is only 1.41 eV, so the index and the figures that follow from it may be too large. In our tests r²SCAN's ε∞ was 7% above measurement in GaAs, but 29% in Cu₂O, whose band edge has d states.", "Born charges in e, as means over directions: Mn1 +2.37, Mn2 +2.88 (principal values +1.90, +2.18 and +4.55), O −2.03 (principal values −2.48, −2.02 and −1.59).", "Static permittivity, with the ions free and the cell held: 11.8 in the plane of a and b and 12.2 along c, with a mean of 11.9. Of the 6.39 that the ions add to the mean, 2.25 comes from the vibration at 468 cm⁻¹ (kinetic energy 67% O and 33% Mn), 2.15 from that at 268 cm⁻¹ (71% O and 29% Mn) and 0.60 from that at 223 cm⁻¹ (50% O and 50% Mn). The lowest vibration that adds 0.1 or more is at 120 cm⁻¹ (81% Mn and 19% O), and adds 0.11. The polar vibrations' mean frequency, weighted by what each adds and taken over inverse squares, is 284 cm⁻¹.", "Optical vibrations at Γ, without the longitudinal shift, run from 120 to 608 cm⁻¹, and number 39. The lowest one's kinetic energy is 81% Mn and 19% O, and the highest one's 100% O. With the field that a long polar wave brings, the highest frequency in any direction is 653 cm⁻¹, and that vibration's kinetic energy is 70% O and 30% Mn."], "on_the_method": {"caveats": ["In PBE+U, whose gaps are usually too narrow, the least direct gap is only 1.41 eV, so the index and the figures that follow from it may be too large."]}}, "run_times": {"this_calculation": ["Our DFT code, PBE+U DFPT Γ-point phonons, permittivity and Born charges with their ground state (14 atoms, 128 k-points, 128-point k-mesh for the field's response in a reduced basis, spin-polarised): 15 min on 16 vCPUs (AMD EPYC)."]}}